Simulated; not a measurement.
{"formula": "Cs3LaPu2Se6", "space_group": "C2/m", "property": "electric field gradients and quadrupole couplings", "method": {"name": "r²SCAN+rVV10", "program": "dft", "known_error": "In our tests on 74 crystals, none a known magnet or with a U, 83 quadrupole couplings lay typically 10% from the measured ones, but small ones can be far off, and in four salts with nearly degenerate d orbitals Fe's Mössbauer splittings were mostly 1.6 to 3 times too large."}, "notes": ["The gradients are for atoms at rest. Vzz is the tensor's principal value of largest size. A coupling is the size of eQVzz/h, for the isotope's tabulated quadrupole moment Q (Stone, IAEA, INDC(NDS)-0833, 2021). A site's number counts its element's sites in the structure's order.", "Spin–orbit coupling is left out, which can move the gradients at and beside Pu. In our tests it moved some heavy elements' by next to nothing, and Bi's in Bi₂Se₃ by over half.", "The remaining notes are on the crystal's structure and ground state.", "A partly filled 5f shell has several states in r²SCAN, and a calculation can end in one that is up to 0.1 eV per atom above the lowest, with another gap and another ranking of the magnetic orders.", "r²SCAN puts the filled 5f levels of plutonium too high and the empty ones too low, so the real gap may be much wider than r²SCAN's.", "r²SCAN+rVV10 can choose the wrong magnetic order, or give one to a crystal that really has none."], "caution": "The crystal's structure or ground state is in some doubt; see the notes after the results.", "values": {"sites": {"Cs1": {"Vzz_1e21_V_per_m2": -12.8, "asymmetry": 0.03, "isotope": "133Cs", "quadrupole_coupling_size_MHz": 1.06, "highest_NQR_line_MHz": 0.227}, "Cs2": {"Vzz_1e21_V_per_m2": -12.7, "asymmetry": 0.01, "isotope": "133Cs", "quadrupole_coupling_size_MHz": 1.05, "highest_NQR_line_MHz": 0.225}, "La": {"Vzz_1e21_V_per_m2": 5.56, "asymmetry": 0.04, "Vzz_axis": "at 58° to its shortest bond (to Se)", "isotope": "139La", "quadrupole_coupling_size_MHz": 27.7, "highest_NQR_line_MHz": 5.93}, "Pu": {"Vzz_1e21_V_per_m2": null}, "Se1": {"Vzz_1e21_V_per_m2": -1.86, "asymmetry": 0.15}, "Se2": {"Vzz_1e21_V_per_m2": -1.81, "asymmetry": 0.22}}}, "structure": {"cell": {"a": 7.581, "b": 13.129, "c": 8.67, "beta": 106.97}, "sites": [["Cs", "2a", 0, 0, 0], ["Cs", "4g", 0, 0.3352, 0], ["La", "2d", 0, 0.5, 0.5], ["Pu", "4h", 0, 0.1668, 0.5], ["Se", "4i", 0.2231, 0, 0.6893], ["Se", "8j", 0.2334, 0.3299, 0.6901]], "relaxed_in": "r²SCAN+rVV10", "starting_structure": "a calculated one from the Alexandria database"}, "ground_state": {"method": "r²SCAN+rVV10", "program": "dft", "energy_above_hull_meV_per_atom": 3, "magnetic_order": "antiferromagnetic", "kind_of_order_is_decided_in_this_method": false}, "notes_on_the_results": {"notes": ["In 10²¹ V/m², Vzz comes out as +10.8 (asymmetry 0.61) at Pu. That isn't given as a value, since the f shell may be partly filled, and this calculation can't be relied on for which of its orbitals are filled.", "The gradients are those of the magnetic state, whose order, uneven filling of the orbitals or slight distortion can give a site a gradient or an asymmetry that the structure's symmetry forbids. Where it makes a site's atoms differ, the largest is given. Vzz runs from −1.86 to +1.36 at Se1 and from −1.81 to +1.40 at Se2. An NQR line leaves out the hyperfine field of that order, which would split it.", "The remaining notes are on the crystal's structure and ground state.", "The ground state's moments on plutonium are the spins alone, without the orbital moments that spin–orbit coupling brings. The real moments on plutonium, and their order, may be quite different, or they may vanish.", "In its magnetic order, a distortion shifts atoms by up to 0.02 Å, which is averaged out in the structure that is given."]}, "run_times": {"this_property": ["r²SCAN+rVV10 single point with electric field gradients (48 atoms, 40 k-points, spin-polarised): 24 min on 16 vCPUs (Intel Xeon)."]}}